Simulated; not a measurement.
{"formula": "RbThSe2F", "space_group": "P2_1/m", "property": "band gap", "method": {"name": "HSE06, without phonons or spin–orbit coupling, but for the values that name the coupling", "program": "dft", "known_error": "In our tests on 150 semiconductors to which it gave 1 to 4 eV, HSE06 missed the measured gap by 0.3 eV on average, and was up to about 1 eV too narrow in ionic ones."}, "notes": ["The change that spin–orbit coupling makes to the gap is from HSE06 made self-consistent with it.", "In our tests on 16 gaps under 4 eV, HSE06 with the coupling was 0.2 eV narrower than measured on average, and it can be 1 eV narrower in an ionic crystal."], "values": {"band_gap_eV": 3.39, "gap_type": "direct", "valence_top_at": "Γ", "conduction_bottom_at": "Γ", "least_direct_gap_eV": 3.39, "band_gap_with_spin_orbit_eV": 3.3, "least_direct_gap_with_spin_orbit_eV": 3.3}, "structure": {"cell": {"a": 7.89, "b": 4.332, "c": 9.403, "beta": 107.57}, "sites": [["Rb", "2e", 0.2068, 0.25, 0.3034], ["Th", "2e", 0.3086, 0.25, 0.8155], ["Se", "2e", 0.6803, 0.25, 0.3816], ["Se", "2e", 0.6977, 0.25, 0.9685], ["F", "2e", 0.0221, 0.25, 0.7573]], "relaxed_in": "r²SCAN+rVV10", "starting_structure": "a calculated one from the Alexandria database"}, "ground_state": {"method": "r²SCAN+rVV10", "program": "dft", "energy_above_hull_meV_per_atom": 38, "band_gap_eV": 2.96, "band_gap_with_spin_orbit_eV": 2.9, "magnetic_order": "none"}, "run_times": {"this_property": ["HSE06 single point with band energies, 2 runs (10 atoms): 16 s (12 k-points, bands at 1 k-point) and 27 s (36 k-points, bands at 5 k-points) on 16 vCPUs.", "HSE06+SOC single point with band energies (10 atoms, 12 k-points, bands at 1 k-point): 63 s on 16 vCPUs (Intel Xeon).", "Together these used 28 vCPU-minutes."]}}